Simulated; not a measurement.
{"formula": "Ba5Ta4O15", "space_group": "P-3m1", "property": "the electronic and static permittivities, Born charges and optical vibrations at Γ", "method": {"name": "the dielectric response, starting from the crystal as relaxed in PBE", "program": "our DFT code", "run_in": "PBE", "as_run": ["Our DFT code calculated the response to a field and the vibrations at Γ by perturbation theory in PBE, for the relaxed crystal."], "by_quantity": ["birefringence: PBE, of the electrons alone, at long wavelengths; in size", "refractive index: PBE, of the electrons alone, at long wavelengths"], "in_general": "Perturbation theory gives the electronic permittivity and, except in most magnets, the Born charges. Where it can't take the ground state's functional, another stands in. Harmonic vibrations give the ions' part. Against measurements, r²SCAN's electronic permittivity was typically 5% off (HSE06's 2%), at worst 31% high or 66% low, and the top frequency 3%. Across 120 crystals, r²SCAN's static permittivity was typically 4% off below 20, and 21% above. Our DFT code gives the electrons' response and force constants. A repeat uses VASP. Our own scripts take slopes where runs give only forces or Berry phases, impose symmetry and sum rules, find the modes, and apply Gonze and Lee's formulas."}, "notes": ["Our DFT code calculated the response to a field and the vibrations at Γ by perturbation theory in PBE, for the relaxed crystal."], "structure": {"cell": {"a": 5.839, "c": 11.953}, "sites": [["Ba", "1a", 0, 0, 0], ["Ba", "2d", "1/3", "2/3", 0.2117], ["Ba", "2d", "1/3", "2/3", 0.5669], ["Ta", "2c", 0, 0, 0.3131], ["Ta", "2d", "1/3", "2/3", 0.8965], ["O", "3e", 0.5, 0, 0], ["O", "6i", 0.1633, 0.8367, 0.3855], ["O", "6i", 0.1688, 0.8312, 0.8097]], "relaxed_in": "PBE", "starting_structure": "a measured one from the Crystallography Open Database"}, "values": {"electronic_permittivity": 4.71, "static_permittivity": 54.2, "refractive_index": 2.169, "birefringence": 0.119, "lowest_optical_vibration_at_Γ_in_cm⁻¹": 57, "highest_vibration_at_Γ_without_the_longitudinal_shift_in_cm⁻¹": 829, "highest_vibration_at_Γ_with_the_longitudinal_shift_in_cm⁻¹": 833}, "notes_on_the_results": {"notes": ["Electronic permittivity ε∞, with the ions held: 4.88 in the plane of a and b and 4.37 along c, with a mean of 4.71. Well below the gap and above the vibrations, the mean gives a refractive index of 2.169, and the birefringence is 0.119, with the lower index for a field along c.", "Born charges in e, as means over directions, with their range over an element's sites: Ba +2.65 to +3.14, Ta +5.71 to +7.03, O −2.95 to −2.40.", "Static permittivity, with the ions free and the cell held: 70.1 in the plane of a and b and 22.5 along c, with a mean of 54.2. Of the 49.5 that the ions add to the mean, 15.8 comes from the vibration at 117 cm⁻¹ (kinetic energy 51% O and 44% Ba), 14.0 from that at 57 cm⁻¹ (75% Ba, 15% Ta and 11% O) and 10.9 from that at 168 cm⁻¹ (52% Ta and 42% O). The polar vibrations' mean frequency, weighted by what each adds and taken over inverse squares, is 88 cm⁻¹.", "Optical vibrations at Γ, without the longitudinal shift, run from 57 to 829 cm⁻¹, and number 69. The lowest one's kinetic energy is 75% Ba, 15% Ta and 11% O, and the highest one's 98% O. With the field that a long polar wave brings, the highest frequency in any direction is 833 cm⁻¹."]}, "run_times": {"this_calculation": ["Our DFT code, PBE DFPT Γ-point phonons, permittivity and Born charges with their ground state (24 atoms, 36 k-points, 160-point k-mesh for the field's response in a reduced basis): 2.7 min on 16 vCPUs (AMD EPYC)."]}}